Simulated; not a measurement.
{"formula": "NaNd2IrO6", "space_group": "P2_1/c", "property": "surface energy and band edges", "of": {"face": "(0 1 0)", "termination": "O, with O at 0.27 Å and Nd at 0.88 Å beneath it as cut"}, "method": {"name": "r²SCAN on a slab, with HSE06 for the band edges that are marked so", "program": "our DFT code", "known_error": "Magnets with a gap are untested, and on ten faces of other crystals ionisation energies were on average 0.8 eV too low in r²SCAN and 0.4 eV off in HSE06, and up to 1.7 and 1.1 too low."}, "notes": ["The slab was started in the crystal's magnetic order, and no other was tried at the face.", "The moments are sizes, for each element's outermost atoms, however deep those lie. Each is within a sphere whose radius is about 0.4 of its atom's shortest bond, so a change in that bond at the face changes the value by that alone.", "The cut breaks 13.7 Nd–O (2.38 to 2.64 Å), 4.6 Ir–O (1.93 Å) and 4.6 Na–O (2.25 Å) bonds per nm², for the two new faces together.", "The slab's atoms weren't shaken in DFT, so any distortion that orders the orbitals at the face may have been missed. In our tests with a U on six faces whose ions have a choice of orbitals, shaking lowered two surface energies, by 12 and 23%.", "The band edges leave out the 4f levels of Nd, which may really lie in the gap and set the ionisation energy or the affinity.", "Spin–orbit coupling is left out, which can narrow the gap, and move a band edge by tenths of an eV if that has Ir character.", "The slab is bare and stoichiometric. A learned potential (PET-OMat) chose its cut and starting positions, from which r²SCAN relaxed it, with its middle held. A reconstruction may have been missed.", "The remaining notes are on the crystal's structure and ground state.", "Nd is calculated as trivalent, with its 4f electrons held in the core, so their moment and levels are left out. Its PAW file is pslibrary's, regenerated with an added f projector that was set by agreement with VASP.", "r²SCAN can choose the wrong magnetic order, or give one to a crystal that really has none."], "caution": "Some of these results are doubtful; see the notes after them.", "values": {"surface_energy_J_per_m2": 1.34, "ionisation_energy_eV": 4.33, "electron_affinity_eV": 3.98, "ionisation_energy_hse06_eV": 5.25, "electron_affinity_hse06_eV": 3.66, "gap_at_face_eV": 0.35, "tensile_surface_stress_averaged_over_directions_N_per_m": 1.3, "outer_atoms_move_out_from_slab_middle_A": {"O": {"least": -0.11, "greatest": 0.0}}, "moment_within_spheres_of_topmost_atoms_μB": {"Ir": 0.7}, "their_moment_within_spheres_in_the_crystal_μB": {"Ir": 0.83}}, "structure": {"cell": {"a": 5.498, "b": 5.908, "c": 9.518, "beta": 123.13}, "sites": [["Na", "2a", 0, 0, 0], ["Nd", "4e", 0.2245, 0.0736, 0.7441], ["Ir", "2d", 0.5, 0, 0.5], ["O", "4e", 0.1493, 0.1753, 0.4468], ["O", "4e", 0.279, 0.722, 0.438], ["O", "4e", 0.3776, 0.0452, 0.2629]], "relaxed_in": "r²SCAN", "starting_structure": "a measured one from the Crystallography Open Database", "slab": {"atoms": 160, "thickness_A": 23.6, "surface_cell": {"a": 9.52, "b": 9.85, "gamma": 110.9}}}, "ground_state": {"method": "r²SCAN", "program": "our DFT code", "energy_above_hull_meV_per_atom": 0, "magnetic_order_without_4f_moments": "antiferromagnetic"}, "notes_on_the_results": {"notes": ["Relaxing doubles the face's cell.", "It moves Na atoms by up to 1.8 Å, so the values are of a face that has rearranged, and may no longer end as it was cut.", "Another cut of this face gives 1.35 J/m².", "The remaining notes are on the crystal's structure and ground state.", "Without a U, the gap in r²SCAN of a compound with moments on an open d shell can be several times too narrow.", "The ground state leaves out spin–orbit coupling, which is strong on Ir, and can change or remove the moments, and with them the order and any gap.", "By the formula's charges, its Ir has four 5d electrons, and in an octahedron spin–orbit coupling usually leaves such an ion with no moment (J = 0). So the real crystal may well have no moments on Ir, and no order of them. In our tests K₂OsBr₆ and Ba₂YIrO₆ kept their moments even with the coupling, though both are really non-magnetic (Warzanowski et al., doi:10.1103/PhysRevB.108.125120, 2023; and Hammerath et al., arXiv:1707.06027, 2017)."]}, "run_times": {"this_property": ["The learned potential PET-OMat, first guess at the structure, which DFT may not use (40 atoms): 11 s on 4 vCPUs (AMD EPYC).", "The learned potential PET-OMat, screening and relaxations of candidate slabs, 4 runs: from 2.3 min (at most 96 atoms, 1 face) to 25 min (at most 200 atoms, 10 faces) on 16 vCPUs (AMD EPYC), summing to 40 min.", "Our DFT code, r²SCAN relaxation in a fixed cell, 9 runs (spin-polarised, cell with vacuum): from 2.2 min (40 atoms, 15 k-points, 7 steps) to 12 min (160 atoms, 4 k-points, 9 steps) on 16 vCPUs (AMD EPYC), summing to 61 min.", "Our DFT code, r²SCAN relaxation in a fixed cell (240 atoms, 4 k-points, spin-polarised, cell with vacuum, 7 steps): 9.4 min on 32 vCPUs (AMD EPYC).", "Our DFT code, r²SCAN single point, 21 runs (spin-polarised): from 43 s (40 atoms, 9 k-points, cell with vacuum) to 18 min (120 atoms, 18 k-points, cell with vacuum) on 16 vCPUs (AMD EPYC), summing to 1.8 h.", "Our DFT code, r²SCAN single point, 2 runs (120 atoms, 50 k-points, spin-polarised, cell with vacuum): 15 to 21 min each on 32 vCPUs (AMD EPYC).", "Our DFT code, r²SCAN single point with band energies, 7 runs (spin-polarised): from 28 s (40 atoms, 18 k-points, bands at 1 k-point) to 29 min (240 atoms, 6 k-points, bands at 14 k-points, cell with vacuum) on 16 vCPUs (AMD EPYC), summing to 72 min.", "Our DFT code, HSE06 single point with band energies (40 atoms, 18 k-points, bands at 3 k-points, spin-polarised): 13 min on 32 vCPUs (AMD EPYC).", "Our DFT code, HSE06 single point, 3 runs (80 atoms, spin-polarised, cell with vacuum): from 99 min (6 k-points) to 2.2 h (4 k-points) on 32 vCPUs (AMD EPYC), summing to 5.9 h.", "Our DFT code, HSE06 single point (40 atoms, 9 k-points, spin-polarised, cell with vacuum): 42 min on 16 vCPUs (AMD EPYC).", "Together these used 305 vCPU-hours.", "These runs were for 5 cuts of its faces together."]}}